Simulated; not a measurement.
{"formula": "CoCO3", "space_group": "R-3c", "property": "thermal expansion", "method": {"name": "the quasi-harmonic approximation to first order (Grüneisen's relation), by finite displacements in r²SCAN+U", "program": "The DFT code for the forces and stresses, with our own scripts for the phonons and their sums", "known_error": "In our test of r²SCAN on 31 insulators without moments, mostly simple and all bonded in three dimensions, the mean coefficient near 300 K was typically 9% from the measured one, and nine in ten were within 20%, while the seven whose axes were compared, all uniaxial, were typically 1 × 10⁻⁶/K off along an axis and 4 at worst, which a crystal that expands more may exceed."}, "notes": ["The phonons are frozen waves at 2 special wavevectors, in supercells of up to 40 atoms, with the crystal pulled and pushed by up to 0.8%.", "The modes and the stiffness are kept as at 0 K, so above 300 K a real crystal's coefficient usually rises further than these do.", "The full quasi-harmonic approximation, which lets the crystal soften as it swells, tends to overshoot in insulators. Here the full approximation takes each frequency as a straight line in the strain. In our test on seven cubic crystals, a fifth to a third of its rise over the first-order value came from that simplification.", "The listed modes are at the volume of 0 K, and their Grüneisen parameters are for pressure from all sides. A single mode's is less sure than a group's, above all at a low frequency.", "Left out are defects, melting and other changes of phase, and any anharmonicity beyond the modes' shift with strain.", "The spins are held in their order of 0 K at every temperature, so the change of volume as that order is lost, as in Invar, is left out too, as is their heat capacity.", "Heat's excitation of an ion's low-lying d or f levels isn't calculated, so where such levels are unequally filled the axes can be far off.", "A mean coefficient is over the directions, and at one temperature unless a range is named. The bulk moduli are Reuss's bound. Those at 0 and 300 K are the static lattice's at those temperatures' volumes, so they have only the softening that comes from swelling. The modes are grouped by frequency, and their Grüneisen parameters are weighted by heat capacity. Those, the thermal pressures and any compliances are at the volume of 0 K with zero-point motion, and the mean coefficient is the thermal pressure over three times the modulus there.", "Wavevectors q are in the reciprocal axes of the conventional cell.", "The remaining notes are on the crystal's structure and ground state.", "In our tests on oxides, the gap in r²SCAN with a U missed measured ones by 0.5 eV on average, and was about as often too wide as too narrow.", "r²SCAN+U can choose the wrong magnetic order, or give one to a crystal that really has none."], "caution": "Some of these results are doubtful; see the notes after them.", "structure": {"cell": {"a": 4.673, "c": 14.862}, "sites": [["Co", "6b", 0, 0, 0], ["C", "6a", 0, 0, 0.25], ["O", "18e", 0.275, 0, 0.25]], "relaxed_in": "r²SCAN+U (U = 2.3 eV on Co)", "starting_structure": "a measured one from the Crystallography Open Database"}, "values": {"mean_linear_expansion_at_300_K_1e-6_per_K": 10.2, "expansion_by_axis_at_300_K_1e-6_per_K": {"a": 4.6, "b": 4.6, "c": 21}, "thermal_pressure_by_axis_at_300_K_MPa_per_K": {"a": 3.4, "b": 3.4, "c": 4.0}, "compliances_at_0_K_per_TPa": {"S11 + S12": 3.5, "S13": -1.81, "S33": 8.34}, "mean_linear_expansion_by_temperature_1e-6_per_K": {"100 K": 4.4, "200 K": 8.6, "300 K": 10.2, "400 K": 11.0, "500 K": 11.5, "700 K": 12.0, "1000 K": null, "1300 K": null}, "mean_linear_expansion_from_300_to_1000_K_1e-6_per_K": null, "fully_quasi_harmonic_expansion_at_300_K_1e-6_per_K": 10.7, "mean_gruneisen_parameter_at_300_K": 1.39, "mean_frequency_by_third_of_the_modes_cm-1": {"lowest": 185, "middle": 403, "highest": 1114}, "gruneisen_parameter_by_third_of_the_modes": {"lowest": 1.4, "middle": 1.7, "highest": 0.3}, "part_of_mean_expansion_by_third_of_the_modes_1e-6_per_K": {"lowest": 5.1, "middle": 4.9, "highest": 0.2}, "thermal_pressure_at_300_K_MPa_per_K": 3.8, "zero_point_swelling_percent_of_volume": 0.95, "volume_at_300_K_Å3_per_atom": 9.51, "density_at_300_K_g_per_cm3": 4.15, "static_bulk_modulus_GPa": 128, "bulk_modulus_at_0_K_GPa": 123, "bulk_modulus_at_300_K_GPa": 121, "heat_capacity_at_constant_pressure_at_300_K_J_per_K_mol_atoms": 15.6, "specific_heat_at_300_K_J_per_g_K": 0.656, "calculated_wavevectors": [{"at": "q = (0, 0, 3/4)", "percent_of_zone": 25.0, "modes_as_cm-1_and_gruneisen_parameter": [[59, 2.4], [59, 2.4], [98, 1.8], [167, 2.2], [167, 2.2], [219, 1.34], [224, 0.58], [224, 0.58], [244, 1.88], [244, 1.88], [259, 0.18], [293, 1.23], [309, 2.04], [309, 2.04], [318, 2.46], [318, 2.46], [403, 1.79], [405, 1.84], [726, 0.35], [726, 0.35], [738, 0.41], [738, 0.41], [860, -0.03], [871, 0.02], [1091, 0.33], [1093, 0.34], [1401, 0.37], [1401, 0.37], [1405, 0.36], [1405, 0.36]]}, {"at": "q = (0, 1/2, 1/4)", "percent_of_zone": 75.0, "modes_as_cm-1_and_gruneisen_parameter": [[131, 1.4], [139, 0.9], [157, 0.7], [164, 1.3], [187, 1.75], [191, 1.22], [218, 1.19], [220, 0.77], [243, 2.06], [245, 1.26], [267, 1.66], [293, 1.42], [295, 2.35], [324, 2.09], [329, 1.82], [348, 1.9], [356, 1.9], [368, 2.12], [714, 0.37], [724, 0.41], [734, 0.42], [734, 0.42], [854, -0.05], [857, -0.04], [1088, 0.33], [1091, 0.33], [1405, 0.34], [1445, 0.37], [1456, 0.35], [1520, 0.35]]}]}, "measured": ["The measured bulk modulus is 125 GPa, at room temperature, by x-ray diffraction under pressure (Zhang and Reeder, American Mineralogist, 1999).", "Measured: bulk modulus 125 GPa.", "Measured: density 4.13 g/cm³ (given as relative density).", "Measured: density 4 g/cm³.", "Measured: density 4.2 g/cm³ (rhombohedral, 298 K).", "Measured: heat capacity 80.1 J/(mol K) (298 K).", "Measured: heat capacity 80.1 J/(mol K), or 16 J/(K·mol of atoms) (298 K).", "Measured: volume 9.37 Å³/atom (diffraction).", "Measured: volume 9.39 Å³/atom (diffraction)."], "ground_state": {"method": "r²SCAN+U", "program": "dft", "energy_above_hull_meV_per_atom": 0, "magnetic_order": "antiferromagnetic"}, "notes_on_the_results": {"notes": ["As a check, a set that samples the zone more coarsely (one special wavevector, in a supercell of 20 atoms) gives a mean coefficient of 9.8 × 10⁻⁶/K and a mean Grüneisen parameter of 1.34, both at 300 K. Along an axis the two sets' coefficients differ by up to 1.3 × 10⁻⁶/K. Both sets were chosen by the learned potential PET-OMat, which gives 13.6 × 10⁻⁶/K for the mean coefficient at 300 K, on a structure that the potential relaxed and DFT didn't.", "By 1000 K its length along an axis has changed by over 1.7%, beyond which this first-order theory isn't trusted. At face value, and if the crystal stays solid, its mean coefficients in 10⁻⁶/K are 12.3 at 1000 K, 12.5 at 1300 K and an average of 11.7 from 300 to 1000 K, none of which is counted as a result.", "In the coarser set of wavevectors, the Grüneisen parameters of the groups of modes differ by up to 0.11, and their mean frequencies by up to 3%.", "Modes with a negative Grüneisen parameter cancel under 1% of what the rest adds to the mean coefficient. In the coarser set that share is 0%.", "In DFT the crystal has no imaginary mode at the wavevectors that were calculated for these numbers, near the volume that zero-point motion gives it. It is stable throughout the zone in the learned potential PET-OMat, on a structure that the potential relaxed and DFT didn't.", "A separate calculation of its harmonic spectrum, by frozen waves, found no imaginary mode at its own wavevectors."]}, "run_times": {"this_property": ["The learned potential PET-OMat, relaxation, and quasi-harmonic phonons in supercells (10-atom unit cell): 47 s on 4 vCPUs (Intel Xeon).", "r²SCAN+U single point, 12 runs (10 atoms, 245 k-points, spin-polarised): 12 to 15 s each on 4 vCPUs (AMD EPYC), summing to 2.7 min.", "r²SCAN+U single point, 84 runs (spin-polarised): from 17 s (20 atoms, 72 k-points) to 2.7 min (40 atoms, 54 k-points) on 16 vCPUs, summing to 65 min.", "Together these used 17 vCPU-hours."]}}